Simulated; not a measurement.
{"formula": "Sc2HfPd3", "space_group": "Cmmm", "property": "relaxed structure and formation energy", "method": {"name": "r²SCAN", "program": "dft", "known_error": "On alloys and other crystals with few anions or none in our tests, it missed measured formation enthalpies by 0.05 eV per atom and volumes by 1.5% on average. Its competing phases and elements may have used any of our builds. Put on one zero, their energies agreed within 0.13 meV per atom in nine of ten, but about one magnetic run in fifty ended in another state."}, "notes": ["A learned potential took the relaxation's first steps, and DFT finished it. No distortion of lower symmetry was looked for, except any that an order of spins or orbitals brings, so the crystal may be unstable against one.", "The values with spin–orbit coupling rest on a further run, with no atom moved. All the others leave it out.", "The hull is built from a list of measured and predicted phases of these elements, in the same method. Most of those were relaxed by a learned potential and then loosely by DFT, which in a few left the potential's cell as it was.", "In our tests the cohesive energies of 22 transition metals missed by 0.4 eV per atom on average, and a compound carries its elements' errors in proportion.", "The states at the Fermi level are averaged over about 0.1 eV.", "A label such as Pd1 counts that element's sites, in the structure's order.", "The formation energy is relative to hcp Sc (ferromagnetic in r²SCAN, unlike the real metal; the moments lower that metal by about 40 meV per Sc atom), hcp Hf and fcc Pd (ferromagnetic in r²SCAN, unlike the real metal; the moments lower that metal by about 10 meV per Pd atom).", "Our list of phases has no other structure of this formula, so none was compared."], "structure": {"cell": {"a": 4.652, "b": 14.303, "c": 3.274}, "sites": [["Sc", "4i", 0, 0.3299, 0], ["Hf", "2a", 0, 0, 0], ["Pd", "2c", 0.5, 0, 0.5], ["Pd", "4j", 0, 0.1547, 0.5]], "relaxed_in": "r²SCAN", "before_relaxation": {"source": "a calculated one from the Alexandria database", "space_group": "Cmmm", "cell": {"a": 4.756, "b": 14.4, "c": 3.207}, "sites": [["Sc", "4i", 0, 0.3307, 0], ["Hf", "2a", 0, 0, 0], ["Pd", "2c", 0.5, 0, 0.5], ["Pd", "4j", 0, 0.1594, 0.5]]}}, "values": {"formation_energy_eV_per_atom": -0.809, "energy_above_hull_meV_per_atom": 24, "cohesive_energy_eV_per_atom": 5.26, "band_gap_eV": 0.0, "states_at_fermi_level_per_eV_per_atom": 0.73, "unenhanced_sommerfeld_coefficient_mJ_per_K2_per_mol_of_atoms": 1.71, "density_g_per_cm3": 8.96, "volume_Å3_per_atom": 18.15, "magnetic_order": "none", "formation_energy_with_spin_orbit_eV_per_atom": -0.809, "band_gap_with_spin_orbit_eV": 0.0, "states_at_fermi_level_with_spin_orbit_per_eV_per_atom": 0.72, "dimensions_of_bonding": 3, "is_polar": false, "nearest_neighbours_Å": {"Hf–Pd": 2.75, "Sc–Pd": 2.85}, "neighbours": {"Sc": "8 Pd (4 at 2.85, 2 at 2.93 and 2 at 2.99 Å), 4 Sc (2 at 3.26 and 2 at 3.27 Å) and 2 Hf at 3.37 Å", "Hf": "8 Pd (4 at 2.75 and 4 at 2.84 Å), 2 Hf at 3.27 Å and 4 Sc at 3.37 Å", "Pd1": "4 Hf at 2.84 Å, 4 Sc at 2.93 Å and 6 Pd (4 at 3.21 and 2 at 3.27 Å)", "Pd2": "2 Hf at 2.75 Å, 6 Sc (4 at 2.85 and 2 at 2.99 Å) and 4 Pd (2 at 3.21 and 2 at 3.27 Å)"}, "lowest_mixture_of_other_formulas": [{"formula": "ScPd", "space_group": "Pm-3m", "share_of_atoms": 0.667, "formation_energy_eV_per_atom": -0.908, "structure_is_from": "the Materials Project"}, {"formula": "HfPd", "space_group": "Cmcm", "share_of_atoms": 0.333, "formation_energy_eV_per_atom": -0.684, "structure_is_from": "the Materials Project"}], "energy_above_that_mixture_meV_per_atom": 24}, "notes_on_the_results": {"notes": ["No lower state came from starting with parallel or opposed spins."]}, "run_times": {"relaxation_and_ground_state": ["The learned potential PET-MAD, first guess at the structure, which DFT may not use (6 atoms): 10 s on 4 vCPUs (AMD EPYC).", "r²SCAN single point, 11 runs: from 9 s (6 atoms, 288 k-points, light settings) to 24 s (12 atoms, 144 k-points, spin-polarised, light settings) on 4 vCPUs, summing to 2.8 min.", "r²SCAN single point (12 atoms, 144 k-points, spin-polarised, light settings): 16 s on 16 vCPUs (AMD EPYC).", "r²SCAN relaxation (6 atoms, 336 k-points, 7 steps): 23 s on 4 vCPUs (AMD EPYC).", "r²SCAN relaxation (6 atoms, 864 k-points, 6 steps): 14 s on 16 vCPUs (AMD EPYC).", "r²SCAN single point with band energies (6 atoms, 384 k-points, bands at 318 k-points): 8 s on 16 vCPUs (AMD EPYC).", "r²SCAN single point with density of states (6 atoms, 243 k-points, 1,944-point k-mesh for the density of states): 13 s on 4 vCPUs (AMD EPYC).", "r²SCAN+SOC single point with density of states (6 atoms, 243 k-points, 1,944-point k-mesh for the density of states): 25 s on 16 vCPUs (AMD EPYC).", "Together these used 31 vCPU-minutes."]}}